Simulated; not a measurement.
{"formula": "Ti12Ga3Al", "space_group": "P4/mmm", "property": "magnetic ground state among collinear orders", "method": {"name": "r²SCAN", "program": "dft", "known_error": "On metals with no moment on V to Ni or in an f shell in our tests, it told rightly whether a magnet has a net moment or is an antiferromagnet in 4 of 7, gave moments to 7 of 18 that have no magnetic order, and made weak magnets' moments several times too large. Its competing phases and elements may have used any of our builds. Put on one zero, their energies agreed within 0.13 meV per atom in nine of ten, but about one magnetic run in fifty ended in another state."}, "notes": ["The moments are spins alone, and a site's is that within a sphere whose radius is about 0.4 of its atom's shortest bond.", "A label such as Ti4 counts that element's sites, in the structure's order."], "caution": "Some of these results are doubtful; see the notes after them.", "structure": {"cell": {"a": 4.035, "c": 15.999}, "sites": [["Ti", "1a", 0, 0, 0], ["Ti", "1b", 0, 0, 0.5], ["Ti", "2g", 0, 0, 0.2481], ["Ti", "4i", 0, 0.5, 0.1245], ["Ti", "4i", 0, 0.5, 0.3737], ["Ga", "1c", 0.5, 0.5, 0], ["Ga", "2h", 0.5, 0.5, 0.249], ["Al", "1d", 0.5, 0.5, 0.5]], "relaxed_in": "r²SCAN", "starting_structure": "a calculated one from the Alexandria database"}, "values": {"magnetic_order": "antiferromagnetic", "kind_of_order_is_decided_in_this_method": true, "net_moment_μB_per_formula_unit": 0.0, "site_moments_μB": {"Ti4": [0.49, -0.49], "Ti5": [0.45, -0.45]}, "list_of_orders": [{"order": "the ground state's order (spins opposed in all of the Ti4–Ti4 pairs at 2.84 Å, all at 4.00 Å and none at 4.01 Å)", "energy_meV_per_magnetic_atom": -7.0}, {"order": "spins opposed in all of the Ti4–Ti4 pairs at 2.84 Å, none at 4.00 Å and none at 4.01 Å (0.2 μB on Ti)", "energy_meV_per_magnetic_atom": -0.6}, {"order": "no moments", "energy_meV_per_magnetic_atom": 0}]}, "ground_state": {"method": "r²SCAN", "program": "dft", "energy_above_hull_meV_per_atom": 15}, "notes_on_the_results": {"notes": ["By their coarse meshes of k-points, the list's energies can be several meV off.", "Spins are opposed in all of the Ti4–Ti4 pairs at 2.85 Å and in all of the Ti5–Ti5 pairs at 2.85 Å. The spins form alternating (102) layers, 1.8 Å apart. DFT often gives a metal weak moments that the real one lacks, so this one's may not be real.", "This is the lowest state found from 15 collinear starts. The list's distances and energies, per magnetic atom, are from rougher runs with fewer k-points, on the structure relaxed from parallel spins. With the two compared states relaxed and with the full k-points, this state lies 6.6 meV per magnetic atom below the state without moments. The atoms that count as magnetic here are 2/3 of the Ti."]}}